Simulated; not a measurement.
{"formula": "K2LiInMo3O12", "space_group": "P2_1", "property": "band gap", "method": {"name": "HSE06, without phonons or spin–orbit coupling, but for the values that name the coupling", "program": "dft"}, "notes": ["Coordinates of k are in the reciprocal axes of the conventional cell."], "caution": "The crystal's structure or ground state is in some doubt; see the notes after the results.", "structure": {"cell": {"a": 7.009, "b": 9.278, "c": 10.191, "beta": 107.4}, "sites": [["K", "2a", 0.0941, -0.0567, 0.0927], ["K", "2a", 0.3351, 0.5, 0.7068], ["Li", "2a", 0.4546, 0.1503, 0.6298], ["In", "2a", 0.2238, 0.9072, 0.7604], ["Mo", "2a", 0.0709, 0.7145, 0.4256], ["Mo", "2a", 0.3021, 0.3285, 0.3119], ["Mo", "2a", 0.4513, 0.2176, 0.9545], ["O", "2a", 0.0322, 0.8749, 0.3343], ["O", "2a", 0.0633, 0.3974, 0.2095], ["O", "2a", 0.122, 0.7469, 0.6059], ["O", "2a", 0.1438, 0.0987, 0.6378], ["O", "2a", 0.2824, 0.6276, 0.4078], ["O", "2a", 0.2808, 0.3505, 0.9596], ["O", "2a", 0.3221, 0.3071, 0.4861], ["O", "2a", 0.3355, 0.727, 0.8946], ["O", "2a", 0.3331, 0.0432, 0.9399], ["O", "2a", 0.3293, 0.1594, 0.247], ["O", "2a", 0.4671, 0.7546, 0.1888], ["O", "2a", 0.4926, 0.9372, 0.7049]], "relaxed_in": "r²SCAN", "starting_structure": "a measured one from the Crystallography Open Database"}, "values": {"band_gap_eV": 5.3, "gap_type": "indirect", "valence_top_at": "zone-boundary point k = (0.5, 0, −0.5)", "conduction_bottom_at": "Γ", "least_direct_gap_eV": 5.35, "least_direct_gap_at": "Γ", "band_gap_with_spin_orbit_eV": 5.3}, "ground_state": {"method": "r²SCAN", "program": "dft", "energy_above_hull_meV_per_atom": 0, "band_gap_eV": 4.25, "magnetic_order": "none"}, "notes_on_the_results": {"notes": ["Spin–orbit coupling doesn't change the gap in r²SCAN on this structure, and so is taken not to change HSE06's.", "The remaining notes are on the crystal's structure and ground state.", "The crystal's relaxation moved far from the starting structure."], "on_the_method": {"known_error": "In our tests on 35 oxides of early transition metals to which it gave over 4 eV, HSE06's gap was always wider than the measured one, mostly an edge of absorption, by 1.0 eV on average."}}, "run_times": {"this_property": ["HSE06 single point with band energies (38 atoms, 12 k-points, bands at 6 k-points): 59 s on 16 vCPUs (AMD EPYC).", "r²SCAN+SOC single point with band energies (38 atoms, 20 k-points, with a search for the band edges over many further k-points): 4.2 min on 16 vCPUs (AMD EPYC).", "Together these used 83 vCPU-minutes.", "Of these, the runs added for a study of the band edges with spin–orbit coupling (methods run: r²SCAN+SOC) used 67 vCPU-minutes.", "A calculation may also rest on runs that weren't added for it."]}}